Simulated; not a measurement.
{"material": "amorphous Al₀.₈Er₀.₂O₁.₅ on monolayer WSe₂", "family": "amorphous insulators on monolayer channels", "design": {"channel": "WSe2", "host": "Al", "guest": "Er", "share": 0.2, "nitrogen": 0}, "what": "one periodic stack of amorphous Al₀.₈Er₀.₂O₁.₅ and monolayer WSe₂, with two interfaces", "formula": "Al45Er11W12H8O88Se24", "method": "A stack is periodic, with one perfect trigonal prismatic sheet of 12 formula units between the two faces of a film of the insulator. The film was melted and quenched alone by the learned potential PET-MAD, with every mass set to 25 u, and four hydrogens on each face, which extra anions balance (two H₂O in an oxide). Restraints kept it within 21 Å, the anions apart, and each hydrogen on an anion near its face. That potential, with D3's dispersion, laid the sheet on the film and set the stack's height. Then r²SCAN+rVV10 relaxed its atoms for up to about eight steps at Γ, and r²SCAN at one other k-point lined up the sheet and the film's middle by the potentials at their atoms. The insulator's edges are medians over 6 cells of the glass alone, which PET-MAD quenched and r²SCAN relaxed. They are from PBE0 with 1/ε∞ of exact exchange, in one snapshot of PET-MAD's zero-point and 300 K vibrations. The sheet is cut from the 2H crystal, as r²SCAN+rVV10 relaxes that. Its edges are the free sheet's in HSE06, each moved as spin–orbit coupling moves r²SCAN's. The code is our DFT code, but for the crystal, the spin–orbit shifts and the glass's ε∞, which are VASP's.", "check_against_measurements": {"summary": "This method failed its check, against 20 barriers for holes by photoemission on MoS₂ and WS₂ of one or more layers. A change of insulator was 1.31 eV off (root mean square), where 0.5 was allowed and predicting no change gives 1.28. The values were 1.0 eV off, and the worst, one each of TiO₂ and ZnO, 2.5 eV. Three changes of channel on silica were 0.95 eV off, against 0.57. Six conduction edges by internal photoemission were from 0.4 eV too low to 1.4 eV too high. These figures are from before hydrogen was tethered to the anions in the melt. The channel's gap, which the barrier for electrons subtracts, is unchecked, as are the density, the permittivity and the bonds.", "properties": {}}, "known_limit": "Where our DFT code holds a lanthanide's 4f shell in the core, it uses pslibrary's PAW files with an added f projector. That projector was set by agreement with VASP, so a repeat in VASP isn't wholly independent.", "caveats": ["The barriers rest on the dipoles of the film's faces, which the potential and the assumed amount of hydrogen set, and the standard errors leave that out. The potential feels no long-range field, and nothing keeps a film unpolarised. So a stack's barriers are for the film's middle, between faces whose own can differ by 2 eV. An insulator that is grown on a sheet may meet it quite differently, and its screening of the sheet's gap isn't included.", "A stack has a gap if r²SCAN gives it over 0.3 eV at its one k-point. The others are averaged in, and the mean is unsound if they are the majority.", "The learned potential treated Er as Y. DFT has Er with its 4f shell in the core, so the edges leave out any 4f levels.", "By our own rule, a cell is partly crystallised if its cations' strongest Bragg peak is over half a perfect crystal's. Glassy ones have 0.15 to 0.4 of it, and some lie between.", "The hybrid's gaps of these glasses can miss those of real films by about 2 eV either way. Silica's is 9.9 eV against a measured 8.9 (Afanas'ev and Stesmans, 2000).", "The quick quench leaves defects in some films, such as molecules of water, or silicon with under four anions."], "this_stack": {"electron_barrier_ev": 1.967, "hole_barrier_ev": 3.099, "r2scan_gap_at_one_k_point_ev": 2.248}, "mean_of_all_stacks": {"electron_barrier_ev": 1.662, "hole_barrier_ev": 3.405, "percent_with_a_gap": 100.0}, "partly_crystallised": false, "strongest_bragg_peak_of_the_cations": 0.181, "closest_pair_across_without_hydrogen": {"atoms": "Se–O", "angstrom": 2.92}, "hydrogens_on_no_anion": 0, "oxygens_with_two_or_more_hydrogens": 0, "quench_ps": 13.8, "structure_from_learned_potential": {"lattice_angstrom": [[11.424, 0.0, 0.0], [-5.712, 9.894, 0.0], [0.0, 0.0, 25.999]], "sites_fractional": [["W", 0.2014, 0.6845, 0.0665], ["Se", 0.8688, 0.3516, 0.0031], ["Se", 0.8674, 0.35, 0.1309], ["W", 0.3685, 0.0186, 0.0662], ["Se", 0.0342, 0.6842, 0.003], ["Se", 0.0358, 0.6836, 0.1316], ["W", 0.2022, 0.1845, 0.0673], ["Se", 0.871, 0.8517, 0.0048], ["Se", 0.8698, 0.8516, 0.1315], ["W", 0.3666, 0.5161, 0.0664], ["Se", 0.0358, 0.1847, 0.0031], ["Se", 0.0353, 0.1847, 0.1316], ["W", 0.5353, 0.8522, 0.0657], ["Se", 0.2006, 0.5168, 0.0028], ["Se", 0.2011, 0.5182, 0.1302], ["W", 0.5343, 0.3515, 0.0669], ["Se", 0.2008, 0.0175, 0.0031], ["Se", 0.2038, 0.0186, 0.1313], ["W", 0.7027, 0.6838, 0.0677], ["Se", 0.3678, 0.3504, 0.0026], ["Se", 0.368, 0.3515, 0.1311], ["W", 0.8701, 0.0185, 0.0672], ["Se", 0.5367, 0.6839, 0.0033], ["Se", 0.5325, 0.6846, 0.1293], ["W", 0.7017, 0.1845, 0.0664], ["Se", 0.3682, 0.8511, 0.002], ["Se", 0.369, 0.8524, 0.1296], ["W", 0.8681, 0.5179, 0.0673], ["Se", 0.5353, 0.1853, 0.0025], ["Se", 0.535, 0.1847, 0.1301], ["W", 0.037, 0.8511, 0.0679], ["Se", 0.7022, 0.5184, 0.0032], ["Se", 0.7006, 0.5163, 0.1315], ["W", 0.0347, 0.351, 0.0672], ["Se", 0.7038, 0.0179, 0.0022], ["Se", 0.7021, 0.0176, 0.1293], ["O", 0.2009, 0.4794, 0.3994], ["O", 0.2394, 0.2798, 0.5989], ["O", 0.3877, 0.8061, 0.371], ["Al", 0.5035, 0.2881, 0.464], ["Al", 0.6583, 0.2199, 0.3231], ["O", 0.0341, 0.5004, 0.6227], ["Al", 0.8222, 0.7184, 0.6852], ["O", 0.6835, 0.3472, 0.4724], ["O", 0.2289, 0.8482, 0.48], ["O", 0.5033, 0.7622, 0.6388], ["Al", 0.786, 0.8872, 0.3981], ["O", 0.1633, 0.9778, 0.6044], ["O", 0.8727, 0.5967, 0.6596], ["Al", 0.2328, 0.6447, 0.3817], ["O", 0.0355, 0.6272, 0.5343], ["Al", 0.0562, 0.9942, 0.5584], ["O", 0.497, 0.8714, 0.4871], ["Al", 0.6548, 0.2856, 0.5373], ["O", 0.7331, 0.9843, 0.8276], ["O", 0.4314, 0.2792, 0.2774], ["O", 0.1033, 0.6776, 0.3952], ["Al", 0.0412, 0.0998, 0.4722], ["Al", 0.6862, 0.0031, 0.2614], ["Er", 0.0414, 0.1781, 0.2701], ["Al", 0.4038, 0.2892, 0.5878], ["O", 0.9378, 0.8359, 0.539], ["Er", 0.5991, 0.6851, 0.5797], ["O", 0.0002, 0.8402, 0.6993], ["Al", 0.2503, 0.5329, 0.2621], ["O", 0.7834, 0.2926, 0.6796], ["Al", 0.883, 0.034, 0.7985], ["Al", 0.3277, 0.7885, 0.5134], ["O", 0.7617, 0.2616, 0.3843], ["Al", 0.1196, 0.4426, 0.464], ["O", 0.3798, 0.078, 0.7929], ["Al", 0.7438, 0.5167, 0.3189], ["O", 0.9707, 0.583, 0.7657], ["O", 0.1784, 0.9735, 0.3897], ["Al", 0.8795, 0.3499, 0.623], ["Al", 0.3767, 0.7932, 0.2999], ["O", 0.7514, 0.1397, 0.3044], ["O", 0.7255, 0.0024, 0.3965], ["O", 0.6943, 0.9272, 0.569], ["O", 0.2442, 0.6052, 0.7933], ["Al", 0.0681, 0.5503, 0.8086], ["O", 0.6665, 0.6986, 0.2342], ["O", 0.5043, 0.4378, 0.6248], ["O", 0.3051, 0.8966, 0.2798], ["O", 0.6922, 0.3634, 0.2905], ["O", 0.5765, 0.0946, 0.7427], ["O", 0.1026, 0.022, 0.2724], ["O", 0.7588, 0.7159, 0.6233], ["Al", 0.7857, 0.763, 0.8385], ["Er", 0.9877, 0.7725, 0.3749], ["O", 0.7601, 0.3876, 0.5874], ["Al", 0.5841, 0.8549, 0.8065], ["O", 0.1001, 0.2608, 0.4457], ["O", 0.2352, 0.8418, 0.7532], ["O", 0.4389, 0.8631, 0.8293], ["Er", 0.1509, 0.9678, 0.7719], ["O", 0.2312, 0.623, 0.3129], ["O", 0.129, 0.3764, 0.2439], ["O", 0.363, 0.695, 0.2325], ["Al", 0.0346, 0.2911, 0.7731], ["O", 0.9284, 0.227, 0.6067], ["O", 0.618, 0.7161, 0.8088], ["O", 0.1412, 0.6681, 0.8629], ["O", 0.7158, 0.5776, 0.7327], ["O", 0.2911, 0.6746, 0.5713], ["O", 0.4938, 0.2894, 0.5326], ["Al", 0.6019, 0.6382, 0.7486], ["O", 0.1754, 0.1041, 0.7084], ["O", 0.7608, 0.7933, 0.902], ["O", 0.2768, 0.8476, 0.649], ["O", 0.0548, 0.172, 0.8156], ["O", 0.8813, 0.6678, 0.299], ["Al", 0.612, 0.8552, 0.6882], ["O", 0.4201, 0.1151, 0.4471], ["O", 0.2668, 0.2933, 0.3417], ["O", 0.4039, 0.5262, 0.2761], ["O", 0.5179, 0.8491, 0.743], ["O", 0.2226, 0.6293, 0.474], ["Al", 0.0761, 0.6688, 0.4661], ["O", 0.9699, 0.4537, 0.4524], ["Al", 0.0762, 0.9893, 0.6608], ["O", 0.368, 0.6419, 0.8981], ["O", 0.7055, 0.6374, 0.5211], ["Er", 0.0867, 0.6829, 0.6923], ["O", 0.8828, 0.15, 0.7491], ["O", 0.905, 0.9449, 0.4496], ["Al", 0.086, 0.2675, 0.573], ["Al", 0.3134, 0.7043, 0.8501], ["Al", 0.7401, 0.1456, 0.7152], ["O", 0.8061, 0.6247, 0.8342], ["Al", 0.5311, 0.2164, 0.7674], ["Al", 0.8275, 0.0422, 0.6109], ["O", 0.2512, 0.625, 0.6856], ["O", 0.0077, 0.1175, 0.5367], ["O", 0.1638, 0.0582, 0.4948], ["Al", 0.8288, 0.1571, 0.3648], ["Al", 0.5804, 0.9762, 0.542], ["Er", 0.8645, 0.6316, 0.5728], ["O", 0.5611, 0.8414, 0.2876], ["Al", 0.8124, 0.4033, 0.4261], ["O", 0.4974, 0.1017, 0.3436], ["O", 0.7116, 0.7185, 0.4232], ["O", 0.5908, 0.0536, 0.2252], ["O", 0.4347, 0.5394, 0.7299], ["O", 0.7085, 0.7848, 0.7109], ["O", 0.9612, 0.0086, 0.6234], ["O", 0.8382, 0.0086, 0.2451], ["Al", 0.1182, 0.5515, 0.5637], ["O", 0.4138, 0.9375, 0.5647], ["Er", 0.8896, 0.8493, 0.264], ["Al", 0.155, 0.3142, 0.3815], ["O", 0.67, 0.1459, 0.5336], ["O", 0.9972, 0.2155, 0.3504], ["Al", 0.7957, 0.5244, 0.7839], ["O", 0.7738, 0.5136, 0.388], ["Al", 0.3289, 0.9904, 0.6092], ["O", 0.1134, 0.4071, 0.5338], ["Al", 0.2441, 0.9965, 0.4536], ["Al", 0.4138, 0.941, 0.769], ["O", 0.4191, 0.1649, 0.623], ["Al", 0.2867, 0.5501, 0.7362], ["O", 0.1726, 0.3719, 0.7321], ["O", 0.8684, 0.8818, 0.3432], ["Al", 0.5126, 0.6912, 0.2507], ["Al", 0.6331, 0.5465, 0.4043], ["O", 0.9222, 0.9034, 0.803], ["O", 0.001, 0.3822, 0.8162], ["O", 0.591, 0.5221, 0.3363], ["O", 0.4937, 0.4108, 0.4304], ["Er", 0.5168, 0.9893, 0.4135], ["Er", 0.2924, 0.0765, 0.3191], ["Er", 0.3234, 0.322, 0.6903], ["Er", 0.657, 0.3984, 0.671], ["Al", 0.8379, 0.7695, 0.4819], ["O", 0.4807, 0.2973, 0.722], ["Al", 0.3408, 0.7385, 0.6352], ["O", 0.9426, 0.7112, 0.4545], ["O", 0.69, 0.352, 0.7814], ["O", 0.7235, 0.0223, 0.6678], ["Al", 0.4244, 0.4087, 0.3126], ["H", 0.6596, 0.6288, 0.2112], ["H", 0.2427, 0.8521, 0.252], ["H", 0.5014, 0.9882, 0.2142], ["H", 0.5253, 0.3021, 0.2705], ["H", 0.4612, 0.6662, 0.9013], ["H", 0.072, 0.2037, 0.8507], ["H", 0.1003, 0.6655, 0.8956], ["H", 0.7553, 0.7208, 0.9226]]}, "structure_after_r2scan": {"lattice_angstrom": [[11.424, 0.0, 0.0], [-5.712, 9.894, 0.0], [0.0, 0.0, 25.999]], "sites_fractional": [["W", 0.2273, 0.6844, 0.0642], ["Se", 0.894, 0.3524, 0.0007], ["Se", 0.8924, 0.3503, 0.1297], ["W", 0.3945, 0.0199, 0.0641], ["Se", 0.0596, 0.6851, 0.0011], ["Se", 0.0619, 0.6841, 0.1296], ["W", 0.2273, 0.1851, 0.0652], ["Se", 0.8973, 0.8525, 0.0022], ["Se", 0.8947, 0.8521, 0.1302], ["W", 0.3911, 0.5169, 0.064], ["Se", 0.0606, 0.1853, 0.0009], ["Se", 0.0602, 0.1847, 0.1296], ["W", 0.561, 0.8536, 0.0634], ["Se", 0.2243, 0.5162, 0.0001], ["Se", 0.2263, 0.5181, 0.1287], ["W", 0.56, 0.3523, 0.0645], ["Se", 0.2262, 0.0182, 0.0008], ["Se", 0.2298, 0.0199, 0.1297], ["W", 0.7278, 0.6855, 0.0653], ["Se", 0.3927, 0.3508, 0.0001], ["Se", 0.3938, 0.3526, 0.1291], ["W", 0.8944, 0.0182, 0.0649], ["Se", 0.5605, 0.6843, 0.0005], ["Se", 0.5567, 0.6852, 0.1272], ["W", 0.7271, 0.1849, 0.0644], ["Se", 0.3932, 0.8524, 0.9995], ["Se", 0.3938, 0.8526, 0.1274], ["W", 0.8933, 0.5179, 0.0655], ["Se", 0.5613, 0.1863, 0.9999], ["Se", 0.5609, 0.1864, 0.1285], ["W", 0.0623, 0.8522, 0.0661], ["Se", 0.7279, 0.5195, 0.0008], ["Se", 0.7259, 0.5178, 0.1295], ["W", 0.0595, 0.3516, 0.0653], ["Se", 0.7293, 0.0193, 0.9995], ["Se", 0.7279, 0.0182, 0.1278], ["O", 0.1928, 0.4796, 0.4001], ["O", 0.2324, 0.2795, 0.6006], ["O", 0.3792, 0.804, 0.3709], ["Al", 0.4958, 0.2824, 0.4653], ["Al", 0.6504, 0.2197, 0.3254], ["O", 0.0248, 0.5011, 0.623], ["Al", 0.8177, 0.7217, 0.6854], ["O", 0.6749, 0.3391, 0.4744], ["O", 0.22, 0.8466, 0.4805], ["O", 0.4955, 0.7603, 0.6381], ["Al", 0.7773, 0.8854, 0.3999], ["O", 0.1563, 0.9793, 0.6049], ["O", 0.8706, 0.603, 0.6598], ["Al", 0.2236, 0.6427, 0.38], ["O", 0.0236, 0.6264, 0.5348], ["Al", 0.0481, 0.9934, 0.5592], ["O", 0.491, 0.8751, 0.4874], ["Al", 0.6464, 0.2854, 0.5403], ["O", 0.7275, 0.9868, 0.8243], ["O", 0.4217, 0.2729, 0.2805], ["O", 0.096, 0.6766, 0.3951], ["Al", 0.0329, 0.1002, 0.4732], ["Al", 0.6857, 0.0009, 0.2626], ["Er", 0.0452, 0.178, 0.2733], ["Al", 0.3963, 0.2864, 0.5894], ["O", 0.9307, 0.8341, 0.5405], ["Er", 0.5998, 0.6958, 0.5785], ["O", 0.9963, 0.8439, 0.6998], ["Al", 0.249, 0.5309, 0.2611], ["O", 0.7723, 0.2938, 0.6798], ["Al", 0.8776, 0.0346, 0.7961], ["Al", 0.3202, 0.7891, 0.5141], ["O", 0.7556, 0.2602, 0.3854], ["Al", 0.1126, 0.4437, 0.4651], ["O", 0.3701, 0.0792, 0.7917], ["Al", 0.738, 0.5163, 0.3214], ["O", 0.9645, 0.5831, 0.7651], ["O", 0.1742, 0.9714, 0.3894], ["Al", 0.8702, 0.3508, 0.6234], ["Al", 0.3723, 0.791, 0.2993], ["O", 0.7384, 0.1365, 0.3052], ["O", 0.7137, 0.9987, 0.3966], ["O", 0.6885, 0.9257, 0.5689], ["O", 0.2389, 0.6059, 0.7923], ["Al", 0.0628, 0.5506, 0.8079], ["O", 0.67, 0.7065, 0.2366], ["O", 0.4967, 0.4322, 0.6275], ["O", 0.3013, 0.896, 0.2802], ["O", 0.6851, 0.3631, 0.2925], ["O", 0.5691, 0.0946, 0.7435], ["O", 0.0995, 0.0174, 0.2754], ["O", 0.7484, 0.7126, 0.6239], ["Al", 0.7823, 0.7668, 0.8375], ["Er", 0.9848, 0.7744, 0.3759], ["O", 0.7519, 0.3938, 0.5891], ["Al", 0.5773, 0.8559, 0.8055], ["O", 0.0906, 0.2606, 0.4463], ["O", 0.2256, 0.8424, 0.7529], ["O", 0.4322, 0.8649, 0.8286], ["Er", 0.1453, 0.9705, 0.7704], ["O", 0.2268, 0.6204, 0.3119], ["O", 0.1294, 0.3722, 0.2441], ["O", 0.3662, 0.6959, 0.2332], ["Al", 0.0298, 0.2919, 0.7715], ["O", 0.9216, 0.2284, 0.6077], ["O", 0.6126, 0.7174, 0.8085], ["O", 0.1364, 0.6653, 0.863], ["O", 0.7108, 0.5785, 0.7324], ["O", 0.2812, 0.6758, 0.5717], ["O", 0.4853, 0.2867, 0.5337], ["Al", 0.5962, 0.6384, 0.7485], ["O", 0.1729, 0.1078, 0.7086], ["O", 0.7636, 0.8082, 0.9001], ["O", 0.2677, 0.8458, 0.6491], ["O", 0.0485, 0.172, 0.8137], ["O", 0.8757, 0.6691, 0.3026], ["Al", 0.604, 0.854, 0.6879], ["O", 0.4143, 0.1094, 0.4483], ["O", 0.2549, 0.292, 0.3419], ["O", 0.4025, 0.5251, 0.2773], ["O", 0.5088, 0.8472, 0.7421], ["O", 0.2144, 0.6287, 0.4758], ["Al", 0.0682, 0.668, 0.4665], ["O", 0.9626, 0.4546, 0.4536], ["Al", 0.0709, 0.9933, 0.6614], ["O", 0.3669, 0.6407, 0.8954], ["O", 0.6997, 0.637, 0.522], ["Er", 0.0809, 0.6858, 0.6929], ["O", 0.8777, 0.1517, 0.7469], ["O", 0.8937, 0.9451, 0.4522], ["Al", 0.0801, 0.2693, 0.5746], ["Al", 0.3086, 0.7043, 0.8492], ["Al", 0.7315, 0.1463, 0.715], ["O", 0.8003, 0.627, 0.834], ["Al", 0.5246, 0.2179, 0.7675], ["Al", 0.8202, 0.0443, 0.6115], ["O", 0.2414, 0.6241, 0.6858], ["O", 0.0028, 0.1191, 0.538], ["O", 0.1551, 0.0566, 0.4943], ["Al", 0.8191, 0.1534, 0.3648], ["Al", 0.5733, 0.9774, 0.5432], ["Er", 0.8561, 0.6312, 0.5744], ["O", 0.5595, 0.8408, 0.2908], ["Al", 0.804, 0.4, 0.4278], ["O", 0.4897, 0.0991, 0.3453], ["O", 0.7021, 0.7166, 0.4245], ["O", 0.5909, 0.0356, 0.2197], ["O", 0.4292, 0.5393, 0.7293], ["O", 0.7027, 0.786, 0.7109], ["O", 0.952, 0.0078, 0.6245], ["O", 0.8425, 0.0123, 0.25], ["Al", 0.1085, 0.5521, 0.5639], ["O", 0.4058, 0.9374, 0.5647], ["Er", 0.8882, 0.852, 0.2687], ["Al", 0.1446, 0.3138, 0.3822], ["O", 0.6675, 0.1487, 0.5426], ["O", 0.988, 0.2138, 0.3503], ["Al", 0.79, 0.5249, 0.7843], ["O", 0.7648, 0.5102, 0.3906], ["Al", 0.3208, 0.9892, 0.6098], ["O", 0.1065, 0.4074, 0.5347], ["Al", 0.237, 0.995, 0.4539], ["Al", 0.4049, 0.9422, 0.7688], ["O", 0.4118, 0.1622, 0.6239], ["Al", 0.281, 0.5499, 0.7354], ["O", 0.1694, 0.3716, 0.7311], ["O", 0.8673, 0.8838, 0.3467], ["Al", 0.5135, 0.6913, 0.2542], ["Al", 0.625, 0.5438, 0.4066], ["O", 0.9181, 0.9048, 0.8009], ["O", 0.9958, 0.3823, 0.8146], ["O", 0.5832, 0.519, 0.3385], ["O", 0.4856, 0.4057, 0.432], ["Er", 0.5065, 0.9834, 0.4129], ["Er", 0.287, 0.0696, 0.3195], ["Er", 0.3212, 0.3237, 0.6907], ["Er", 0.652, 0.4054, 0.6712], ["Al", 0.8321, 0.7696, 0.483], ["O", 0.478, 0.3007, 0.7217], ["Al", 0.3321, 0.7367, 0.6356], ["O", 0.9377, 0.7151, 0.4539], ["O", 0.6817, 0.3531, 0.784], ["O", 0.7133, 0.022, 0.6674], ["Al", 0.4164, 0.4049, 0.3146], ["H", 0.6645, 0.636, 0.2145], ["H", 0.2452, 0.8595, 0.2501], ["H", 0.5018, 0.9657, 0.2102], ["H", 0.5154, 0.2976, 0.2725], ["H", 0.46, 0.6651, 0.8989], ["H", 0.068, 0.2019, 0.8489], ["H", 0.0949, 0.6641, 0.8953], ["H", 0.7576, 0.7385, 0.9225]]}, "definitions": "The barrier for holes is the channel's valence edge less the insulator's, and that for electrons is the insulator's conduction edge less the channel's. By our own rule, the glass's valence edge passes over one filled level for every 20 anions, which in oxides usually puts it 0.2 to 0.7 eV under the highest, and with nitrogen can put it further. Its conduction edge passes over up to as many empty levels that are spread over fewer than ten atoms.", "run_times": ["r²SCAN and HSE06 on the channel in our DFT code, 2 runs (3 to 12 atoms): 24 to 45 s each on 16 vCPUs (AMD EPYC, Intel Xeon).", "melt, quench and vibrations of the glass with PET-MAD, 6 runs (115 atoms): 2,138 to 3,420 s each on 4 vCPUs (AMD EPYC).", "r²SCAN relaxation of the glass in our DFT code, 6 runs (115 atoms): 118 to 234 s each on 16 vCPUs (AMD EPYC, Intel Xeon).", "levels of the glass in our DFT code, once with HSE06 and twice with dielectric-dependent PBE0, 6 runs (115 atoms): 159 to 412 s each on 16 vCPUs (AMD EPYC, Intel Xeon).", "melt and quench of the film with PET-MAD, 16 runs (152 atoms): 2,171 to 4,158 s each on 4 vCPUs (AMD EPYC).", "relaxation of the sheet on the film with PET-MAD and D3, 16 runs (188 atoms): 579 to 1,018 s each on 4 vCPUs (AMD EPYC).", "r²SCAN+rVV10 relaxation of the stack in our DFT code, 16 runs (188 atoms): 88 to 176 s each on 16 vCPUs (AMD EPYC, Intel Xeon)."]}